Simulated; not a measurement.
{"formula": "Y2MoO3(SeO3)3", "space_group": "P-1", "property": "point defect", "of": {"defect": "O vacancy", "site": ["O", "2i", 0.0402, 0.1916, 0.393]}, "method": {"name": "HSE06 supercell at one k-point, with the atoms held where r²SCAN left them after a search in PBEsol, and corrected for its size", "program": "VASP 6.6.1, with our DFT code for the band gap and the permittivities, and pydefect 0.10.1 for the correction", "known_error": "Seven anion vacancies' levels were 0.5 eV from measured ones on average."}, "notes": ["In such a compound of Mo, HSE06's gap may be too wide as well as too narrow, and the levels' depths err with it.", "The remaining notes are on the crystal's structure and ground state.", "In a wide-gap oxide of Ti, V, Nb, Ta, Mo or W, the gap in r²SCAN is typically 0 to 15% below the measured edge of absorption, by our tests."], "caution": "Some of these results are doubtful; see the notes after them.", "structure": {"cell": {"a": 6.513, "b": 7.086, "c": 10.783, "alpha": 84.84, "beta": 73.19, "gamma": 86.46}, "sites": [["Y", "2i", 0.2027, 0.1825, 0.1686], ["Y", "2i", 0.2676, 0.3608, 0.4909], ["Mo", "2i", 0.2782, 0.1077, 0.7946], ["Se", "2i", 0.2026, 0.6604, 0.2167], ["Se", "2i", 0.2123, 0.8599, 0.5064], ["Se", "2i", 0.3424, 0.6368, 0.8578], ["O", "2i", 0.0402, 0.1916, 0.393], ["O", "2i", 0.0593, 0.8723, 0.1959], ["O", "2i", 0.0816, 0.6001, 0.3816], ["O", "2i", 0.1, 0.4996, 0.149], ["O", "2i", 0.1775, 0.8287, 0.8208], ["O", "2i", 0.2133, 0.1665, 0.9549], ["O", "2i", 0.2817, 0.0381, 0.5831], ["O", "2i", 0.3062, 0.3255, 0.7011], ["O", "2i", 0.3585, 0.662, 0.5403], ["O", "2i", 0.4269, 0.3453, 0.2706], ["O", "2i", 0.4499, 0.7282, 0.9617], ["O", "2i", 0.4533, 0.9752, 0.2323]], "relaxed_in": "r²SCAN", "starting_structure": "a measured one from the Crystallography Open Database"}, "values": {"host_band_gap_eV": 4.18, "stable_charges": [2, 1, 0], "further_charges_may_be_stable": true, "transition_levels": [{"charges": "+2/+1", "above_valence_band_eV": 1.85, "below_conduction_band_eV": 2.34}, {"charges": "+1/0", "above_valence_band_eV": 2.16, "below_conduction_band_eV": 2.03}]}, "ground_state": {"method": "r²SCAN", "program": "our DFT code", "energy_above_hull_meV_per_atom": 0, "magnetic_order": "none"}, "notes_on_the_results": {"notes": ["Charges from +2 to 0 were calculated, in a supercell of 108 atoms whose images lie 9.9 Å apart. There, at one mean-value k-point, away from Γ, VASP relaxed seven defect structures with PBEsol, and then, with r²SCAN, the best at each charge that the defect held. A relaxation stops, often at its first step in the second functional, once it is predicted to gain under 4 meV more in the first or 8 meV in the second, and that gain is counted. One that runs out of steps may have up to 50 meV left. The size correction (after Kumagai and Oba) uses a static permittivity of 9.2 to 13.0 by axis. Of three sites it is on the one that is lowest at a charge of +2, by 0.02 and 0.04 eV in PBEsol. Its other charges were started only there, and on another site its levels may differ. Of the twelve sites that O has, only three were calculated.", "VASP then ran HSE06 on three of the defect's structures and on the perfect cell, with the atoms held. Those are the states that were stable in r²SCAN or might become so, and the hybrid hasn't tested any other charge. The valence-band top is the perfect cell's highest level, moved by r²SCAN's step from its k-point to the true top, and the gap of 4.2 eV is HSE06's by our DFT code.", "As the Fermi level rises through the gap, the defect's charge goes from +2 to +1, then 0. (+2/+1) lies 1.85 eV above the valence-band top and 2.34 eV below the conduction-band bottom. (+1/0) lies 2.16 eV above the valence-band top and 2.03 eV below the conduction-band bottom. No negative state was found to be stable in the gap.", "Counting from the valence-band top, the study from r²SCAN's energies, in the same gap, has (+2/+1) at 1.70 eV; (+1/0) at 2.14 eV.", "At a charge of +2, its nearest Se (at first 1.73 Å away) moves about 0.4 Å outwards. At a charge of +1, with one unpaired electron and 73% of the atoms' spin on one Se and one O, its nearest Se (at first 1.73 Å away) moves about 0.05 Å inwards. At a charge of 0, its nearest Se (at first 1.73 Å away) moves about 0.15 Å inwards.", "At a charge of +2, HSE06 leaves a force of 1.0 eV/Å, net of any in the perfect cell, on an atom, so that state might gain up to some tenths of an eV by relaxing.", "No run was made at a negative charge, since the search stops where PBEsol shows no level of the defect's own for more electrons, so such a state isn't ruled out."]}, "run_times": {"this_property": ["Our DFT code, r²SCAN single point (36 atoms, 24 k-points): 10 s on 16 vCPUs (AMD EPYC).", "Our DFT code, HSE06 single point with band energies (36 atoms, 12 k-points, bands at 3 k-points): 4.8 min on 16 vCPUs (AMD EPYC).", "Our DFT code, r²SCAN single point with band energies (36 atoms, 48 k-points, bands at 4 k-points): 17 s on 16 vCPUs (AMD EPYC).", "Our DFT code, r²SCAN DFPT Γ-point phonons, permittivity and Born charges with their ground state (36 atoms, 24 k-points, further k-points of its own for the field's response): 2.1 min on 16 vCPUs (AMD EPYC).", "pydefect, finite-size charge corrections, 10 runs: 2 to 3 s each on 4 vCPUs, summing to 22 s.", "Its runs, timed or not, include those on the perfect crystal, and the semilocal search for the defect's structures."]}}